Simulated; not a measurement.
{"formula": "Sr3Pt3In", "space_group": "C2/m", "property": "plasma frequency and Fermi velocity", "method": {"name": "r²SCAN", "program": "The DFT code and BoltzTraP2 26.3.1", "known_error": "In our tests on 28 metals, its plasma frequencies missed the measured ones by 13% in the median and were mostly too high, most of all in the magnets Fe and FeSn, at 1.7 and 2.6 times the measured."}, "notes": ["BoltzTraP2 interpolated the bands from 3322 irreducible k-points. The sums over the Fermi surface are at 300 K, without spin–orbit coupling. The plasma frequency is Drude's, unscreened. All electrons are taken to have one mean free path λ, which isn't calculated. Correlations that make electrons heavier are left out."], "values": {"plasma_frequency_eV": 2.84, "rms_fermi_velocity_1e5_m_per_s": 4.77, "resistivity_times_mean_free_path_1e-16_ohm_m2": 31.6, "lowest_plasma_frequency_eV": 2.47, "highest_plasma_frequency_eV": 3.21, "resistivity_times_mean_free_path_along_best_axis_1e-16_ohm_m2": 25.6, "resistivity_times_mean_free_path_along_worst_axis_1e-16_ohm_m2": 40.3}, "structure": {"cell": {"a": 11.695, "b": 4.436, "c": 15.128, "beta": 110.98}, "sites": [["Sr", "4i", 0.0124, 0, 0.3737], ["Sr", "4i", 0.1051, 0, 0.9258], ["Sr", "4i", 0.2377, 0, 0.2224], ["Pt", "4i", 0.3771, 0, 0.4591], ["Pt", "4i", 0.3925, 0, 0.9229], ["Pt", "4i", 0.4549, 0, 0.7651], ["In", "4i", 0.2655, 0, 0.5928]], "relaxed_in": "r²SCAN", "starting_structure": "a calculated one from the Alexandria database"}, "ground_state": {"method": "r²SCAN", "program": "dft", "energy_above_hull_meV_per_atom": 53, "magnetic_order": "none"}, "notes_on_the_results": {"notes": ["The plasma frequency is 3.21 eV at 15° from the normal to the ab plane, 2.78 along b and 2.47 at 15° from a, with a root mean square of 2.84. On their own k-mesh, these sums have 0.35 states per eV and atom at the Fermi level.", "The resistivity times λ is 25.6 × 10⁻¹⁶ Ω m² along [101], 32.1 along b and 40.3 at 15° from [10−1], with a harmonic mean of 31.6."]}, "run_times": {"this_property": ["r²SCAN single point with band energies, 13 runs (14 atoms, 144 k-points): from 18 s (bands at 64 k-points) to 72 s (bands at 831 k-points) on 16 vCPUs (AMD EPYC), summing to 12 min.", "BoltzTraP2, band interpolation and Boltzmann transport, 4 runs (14 atoms): from 2 s (5 bands, 64 irreducible k-points) to 9 s (7 bands, 1,178 irreducible k-points) on 4 vCPUs (Intel Xeon), summing to 16 s.", "BoltzTraP2, band interpolation and Boltzmann transport (14 atoms, 7 bands, 3,322 irreducible k-points): 28 s on 32 vCPUs (AMD EPYC).", "Together these used 3.4 vCPU-hours."]}}